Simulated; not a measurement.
{"formula": "Ag2Ni2RhO6", "space_group": "C2/m", "property": "magnetic ground state among collinear orders", "method": {"name": "r²SCAN+U (U = 2.4 eV on Ni)", "program": "dft", "known_error": "On oxides and halides with a U in our tests, it told rightly whether a magnet has a net moment or is an antiferromagnet in 158 of 184, missed measured ordered moments by 0.3 μB on average, and gave an order to 10 of 11 that really have none. Its competing phases and elements may have used any of our builds. Put on one zero, their energies agreed within 0.13 meV per atom in nine of ten, but about one magnetic run in fifty ended in another state."}, "notes": ["The moments are spins alone, and a site's is that within a sphere whose radius is about 0.4 of its atom's shortest bond. That holds only a third to three quarters of a 4d or 5d ion's spin.", "A label such as O1 counts that element's sites, in the structure's order.", "The polarisation is averaged over about 0.1 eV."], "caution": "Some of these results are doubtful; see the notes after them.", "values": {"magnetic_order": "ferrimagnetic", "kind_of_order_is_decided_in_this_method": true, "net_moment_μB_per_formula_unit": 1.0, "magnetisation_T": 0.084, "site_moments_μB": {"Ag": -0.08, "Ni": 1.2, "Rh": -0.5, "O1": -0.22, "O2": -0.06}, "spin_polarisation_at_fermi_level_percent": 100, "whole_band_gap_of_the_insulating_spin_eV": 1.97, "list_of_orders": [{"order": "the ground state's order (spins opposed in none of the Ni–Ni pairs at 2.88 Å, all of the Ni–Rh pairs at 2.96 Å and none of the Ni–Ni pairs at 6.25 Å)", "energy_meV_per_magnetic_atom": 0}, {"order": "spins opposed in none of the Ni–Ni pairs at 2.88 Å, 2/3 of the Ni–Rh pairs at 2.96 Å and none of the Ni–Ni pairs at 6.25 Å (0.3 μB on Rh)", "energy_meV_per_magnetic_atom": 39}, {"order": "spins opposed in none of the Ni–Ni pairs at 2.88 Å, 2/3 of the Ni–Rh pairs at 2.96 Å and all of the Ni–Ni pairs at 6.25 Å (0.2 μB on Rh)", "energy_meV_per_magnetic_atom": 40}, {"order": "spins opposed in all of the Ni–Ni pairs at 2.88 Å and none at 6.25 Å (no moment on Rh)", "energy_meV_per_magnetic_atom": 68}]}, "structure": {"cell": {"a": 5.167, "b": 8.783, "c": 6.252, "beta": 101.79}, "sites": [["Ag", "4g", 0, 0.1713, 0], ["Ni", "4h", 0, 0.3359, 0.5], ["Rh", "2c", 0, 0, 0.5], ["O", "4i", 0.3735, 0, 0.655], ["O", "8j", 0.1199, 0.1714, 0.3343]], "relaxed_in": "r²SCAN+U (U = 2.4 eV on Ni)", "starting_structure": "a calculated one from the Alexandria database"}, "ground_state": {"method": "r²SCAN+U", "program": "dft", "energy_above_hull_meV_per_atom": 65}, "notes_on_the_results": {"notes": ["By their coarse meshes of k-points, the list's energies can be several meV off.", "This is the lowest state found from 14 collinear starts. The list's distances and energies, per Ni, are from rougher runs with fewer k-points, on the structure relaxed from parallel spins. Some spins of a parallel start turned over by themselves, so there is no relaxed parallel state to compare with. The list leaves out further states, from +70 up.", "The electrons with a U may settle in several states, and this is the lowest that a search found in this cell.", "It is a half-metal, with its gap in the minority spin.", "The crystal comes out as a metal with its U, which suits insulators: a U favours moments, and an order of charges or orbitals that would open a gap can be missed.", "The ground state leaves out spin–orbit coupling, which is strong on Rh, and can change or remove the moments, and with them the order and any gap."]}}